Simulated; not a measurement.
{"series": "A metal's adatom takes a ligand from the terrace and desorbs (the metal and its face: Ir on Ir(111); the element that it takes: F; its other ligands, which are O atoms: 0; the atoms of that element on the cell's terrace: 9)", "what_changes": "the atoms of that element that it already has", "about": "These values are gathered from the members' own records, and the series may have further members that aren't given here. A pair of members is compared in the methods that have both. The methods disagree on it if two put it in opposite orders, each by more than any stated margin, and it's otherwise too close to tell if one is within that margin. Signs are counted likewise. A percentage is null where the mean size is within the margin. Agreement between methods doesn't show that they're right.", "quantities": [{"quantity": "the barrier to the ligand's uptake, from the lowest earlier minimum, in eV", "methods_and_checks": ["Plane-wave PAW DFT on slabs in the DFT code, with no zero-point terms. A learned potential proposed the structures, r²SCAN+rVV10 converged them, and any other method is a single point on those. This sort of step hasn't been checked against measurements. In a related check of 14 measured bonds of H, O, Cl and I atoms to metals, r²SCAN+rVV10 overbound by a mean 12% (28% in the four with a halogen), where RPBE erred by 5%. RPBE has no dispersion term, so can put a state that dispersion binds, as it does a large adsorbed molecule, far too high. The methods' agreement is therefore also counted without it. Each member's path starts from just one arrangement. So a difference of several tenths of an eV, or as much as a barrier itself, may only reflect the side from which the ligand comes, or a missed path."], "members": [{"member": "3", "note": "Its own record lists a doubt. Its path ends 0.22 eV above the lowest adsorbed product found.", "r²SCAN+rVV10": 0.82, "rev-vdW-DF2": 0.85, "RPBE": 0.86}, {"member": "4", "note": "Its own record lists a doubt. It counts from a form of the surface 0.24 eV below the prepared one. The barrier counts from before a move of 2.5 Å to the path's start, whose own saddle wasn't located. Its path ends 0.22 eV above the lowest adsorbed product found. ", "r²SCAN+rVV10": 0.79, "rev-vdW-DF2": 0.82, "RPBE": 1.0}, {"member": "5", "note": "Its own record lists a doubt. In its adsorbed product the adatom has lifted clear of the terrace, so that product isn't like one in which it stays. Its path ends 0.31 eV above the lowest adsorbed product found.", "r²SCAN+rVV10": 1.69, "rev-vdW-DF2": 1.45, "RPBE": 1.09}], "agreement": {"margin": 0.03, "all methods but RPBE": {"on_each_member's_sign": {"agree": 3, "disagree": 0}, "on_each_pair's_order": {"agree": 2, "disagree": 0, "too_close_to_tell": 1}}, "all methods": {"on_each_member's_sign": {"agree": 3, "disagree": 0}, "on_each_pair's_order": {"agree": 2, "disagree": 0, "too_close_to_tell": 1}}, "rev-vdW-DF2 against r²SCAN+rVV10": {"on_each_member's_sign": {"agree": 3, "disagree": 0}, "on_each_pair's_order": {"agree": 2, "disagree": 0, "too_close_to_tell": 1}, "mean_difference": -0.06, "mean_absolute_difference_as_percent_of_the_mean_size": 9.1, "mean_absolute_difference_in_changes_between_members_as_percent_of_their_mean_size": 30.0}, "RPBE against r²SCAN+rVV10": {"on_each_member's_sign": {"agree": 3, "disagree": 0}, "on_each_pair's_order": {"agree": 2, "disagree": 0, "too_close_to_tell": 1}, "mean_difference": -0.117, "mean_absolute_difference_as_percent_of_the_mean_size": 25.8, "mean_absolute_difference_in_changes_between_members_as_percent_of_their_mean_size": 90.0}}}, {"quantity": "the reaction energy of the ligand's uptake, to the lowest adsorbed product found, in eV", "methods_and_checks": ["Plane-wave PAW DFT on slabs in the DFT code, with no zero-point terms. A learned potential proposed the structures, r²SCAN+rVV10 converged them, and any other method is a single point on those. This sort of step hasn't been checked against measurements. In a related check of 14 measured bonds of H, O, Cl and I atoms to metals, r²SCAN+rVV10 overbound by a mean 12% (28% in the four with a halogen), where RPBE erred by 5%. RPBE has no dispersion term, so can put a state that dispersion binds, as it does a large adsorbed molecule, far too high. The methods' agreement is therefore also counted without it."], "members": [{"member": "3", "note": "Its own record lists a doubt.", "r²SCAN+rVV10": 0.28, "rev-vdW-DF2": 0.37, "RPBE": 0.22}, {"member": "4", "note": "Its own record lists a doubt. It counts from a form of the surface 0.24 eV below the prepared one.", "r²SCAN+rVV10": 0.4, "rev-vdW-DF2": 0.42, "RPBE": 0.56}, {"member": "5", "note": "Its own record lists a doubt. In its adsorbed product the adatom has lifted clear of the terrace, so that product isn't like one in which it stays.", "r²SCAN+rVV10": 0.43, "rev-vdW-DF2": 0.35, "RPBE": -0.21}], "agreement": {"margin": 0.03, "all methods but RPBE": {"on_each_member's_sign": {"agree": 3, "disagree": 0}, "on_each_pair's_order": {"agree": 1, "disagree": 0, "too_close_to_tell": 2}}, "all methods": {"on_each_member's_sign": {"agree": 2, "disagree": 1}, "on_each_pair's_order": {"agree": 1, "disagree": 1, "too_close_to_tell": 1}}, "rev-vdW-DF2 against r²SCAN+rVV10": {"on_each_member's_sign": {"agree": 3, "disagree": 0}, "on_each_pair's_order": {"agree": 1, "disagree": 0, "too_close_to_tell": 2}, "mean_difference": 0.01, "mean_absolute_difference_as_percent_of_the_mean_size": 17.1, "mean_absolute_difference_in_changes_between_members_as_percent_of_their_mean_size": 113.3}, "RPBE against r²SCAN+rVV10": {"on_each_member's_sign": {"agree": 2, "disagree": 1}, "on_each_pair's_order": {"agree": 1, "disagree": 1, "too_close_to_tell": 1}, "mean_difference": -0.18, "mean_absolute_difference_as_percent_of_the_mean_size": 77.5, "mean_absolute_difference_in_changes_between_members_as_percent_of_their_mean_size": 533.3}}}, {"quantity": "the desorption energy of the lowest adsorbed product found, in eV", "methods_and_checks": ["Plane-wave PAW DFT on slabs in the DFT code, with no zero-point terms. A learned potential proposed the structures, r²SCAN+rVV10 converged them, and any other method is a single point on those. This sort of step hasn't been checked against measurements. In a related check of 14 measured bonds of H, O, Cl and I atoms to metals, r²SCAN+rVV10 overbound by a mean 12% (28% in the four with a halogen), where RPBE erred by 5%. RPBE has no dispersion term, so can put a state that dispersion binds, as it does a large adsorbed molecule, far too high. The methods' agreement is therefore also counted without it."], "members": [{"member": "3", "note": "Its own record lists a doubt.", "r²SCAN+rVV10": 2.8, "rev-vdW-DF2": 2.37, "RPBE": 0.86}, {"member": "4", "note": "Its own record lists a doubt.", "r²SCAN+rVV10": 3.82, "rev-vdW-DF2": 3.12, "RPBE": 1.28}, {"member": "5", "note": "Its own record lists a doubt. In its adsorbed product the adatom has lifted clear of the terrace, so that product isn't like one in which it stays.", "r²SCAN+rVV10": 2.52, "rev-vdW-DF2": 1.83, "RPBE": 0.28}], "agreement": {"margin": 0.03, "all methods but RPBE": {"on_each_member's_sign": {"agree": 3, "disagree": 0}, "on_each_pair's_order": {"agree": 3, "disagree": 0}}, "all methods": {"on_each_member's_sign": {"agree": 3, "disagree": 0}, "on_each_pair's_order": {"agree": 3, "disagree": 0}}, "rev-vdW-DF2 against r²SCAN+rVV10": {"on_each_member's_sign": {"agree": 3, "disagree": 0}, "on_each_pair's_order": {"agree": 3, "disagree": 0}, "mean_difference": -0.607, "mean_absolute_difference_as_percent_of_the_mean_size": 19.9, "mean_absolute_difference_in_changes_between_members_as_percent_of_their_mean_size": 20.8}, "RPBE against r²SCAN+rVV10": {"on_each_member's_sign": {"agree": 3, "disagree": 0}, "on_each_pair's_order": {"agree": 3, "disagree": 0}, "mean_difference": -2.24, "mean_absolute_difference_as_percent_of_the_mean_size": 73.5, "mean_absolute_difference_in_changes_between_members_as_percent_of_their_mean_size": 46.2}}}, {"quantity": "the reaction energy, to the product in the gas, in eV", "methods_and_checks": ["Plane-wave PAW DFT on slabs in the DFT code, with no zero-point terms. A learned potential proposed the structures, r²SCAN+rVV10 converged them, and any other method is a single point on those. This sort of step hasn't been checked against measurements. In a related check of 14 measured bonds of H, O, Cl and I atoms to metals, r²SCAN+rVV10 overbound by a mean 12% (28% in the four with a halogen), where RPBE erred by 5%. RPBE has no dispersion term, so can put a state that dispersion binds, as it does a large adsorbed molecule, far too high. The methods' agreement is therefore also counted without it."], "members": [{"member": "3", "note": "Its own record lists a doubt.", "r²SCAN+rVV10": 3.08, "rev-vdW-DF2": 2.73, "RPBE": 1.09}, {"member": "4", "note": "Its own record lists a doubt. It counts from a form of the surface 0.24 eV below the prepared one.", "r²SCAN+rVV10": 4.22, "rev-vdW-DF2": 3.54, "RPBE": 1.84}, {"member": "5", "note": "Its own record lists a doubt. In its adsorbed product the adatom has lifted clear of the terrace, so that product isn't like one in which it stays.", "r²SCAN+rVV10": 2.95, "rev-vdW-DF2": 2.18, "RPBE": 0.07}], "agreement": {"margin": 0.03, "all methods but RPBE": {"on_each_member's_sign": {"agree": 3, "disagree": 0}, "on_each_pair's_order": {"agree": 3, "disagree": 0}}, "all methods": {"on_each_member's_sign": {"agree": 3, "disagree": 0}, "on_each_pair's_order": {"agree": 3, "disagree": 0}}, "rev-vdW-DF2 against r²SCAN+rVV10": {"on_each_member's_sign": {"agree": 3, "disagree": 0}, "on_each_pair's_order": {"agree": 3, "disagree": 0}, "mean_difference": -0.6, "mean_absolute_difference_as_percent_of_the_mean_size": 17.6, "mean_absolute_difference_in_changes_between_members_as_percent_of_their_mean_size": 33.1}, "RPBE against r²SCAN+rVV10": {"on_each_member's_sign": {"agree": 3, "disagree": 0}, "on_each_pair's_order": {"agree": 3, "disagree": 0}, "mean_difference": -2.42, "mean_absolute_difference_as_percent_of_the_mean_size": 70.7, "mean_absolute_difference_in_changes_between_members_as_percent_of_their_mean_size": 70.1}}}]}